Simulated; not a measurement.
{"formula": "S", "space_group": "R-3", "property": "sound speeds, the Debye temperature, and rough estimates of the thermal conductivity", "method": {"name": "Christoffel's equation for sound, starting from the crystal as relaxed in r²SCAN", "program": "dft", "run_in": "r²SCAN", "by_quantity": ["Debye temperature, longitudinal speed of sound, transverse speed of sound: r²SCAN, from the elastic constants"], "in_general": "The elastic constants, from strained cells in the ground state's own method, give the speeds and the Debye temperature. Cahill's model gives the conductivity of a glass, and Slack's formula a rough one for the crystal, with no scattering calculated and the anharmonicity guessed from Poisson's ratio. In our test on 51 measured crystals, with r²SCAN's elastic constants, Slack's was typically off by a factor of 2.6, either way. The ground state's own program gives the stresses. Our own scripts fit the elastic constants to them, and apply the published formulas."}, "caution": "Some of these results are doubtful; see the notes after them.", "structure": {"cell": {"a": 10.912, "c": 4.44}, "sites": [["S", "18f", 0.0422, 0.1885, 0.0997]], "relaxed_in": "r²SCAN", "starting_structure": "a measured one from the Crystallography Open Database"}, "values": {"longitudinal_sound_speed_of_a_polycrystal_in_km/s": 2.59, "shear_sound_speed_of_a_polycrystal_in_km/s": 1.54, "Debye_mean_of_the_sound_speeds_in_km/s": 1.63, "highest_sound_speed_in_any_direction_in_km/s": 3.22, "lowest_sound_speed_in_any_direction_in_km/s": 1.17, "acoustic_impedance_of_a_polycrystal_in_MRayl": 5.4, "Debye_temperature_from_the_elastic_constants_in_K": 165, "least_lattice_thermal_conductivity_at_300_K_by_Cahill's_model_in_W/(m_K)": 0.36, "lattice_thermal_conductivity_at_300_K_by_Slack's_formula_in_W/(m_K)": 0.7}, "notes_on_the_results": {"notes": ["Sound, from the elastic constants by the DFT code's r²SCAN: in a polycrystal 2.59 km/s lengthwise and 1.54 in shear, from a bulk modulus of 7.5 GPa, a shear modulus of 4.9 GPa and a density of 2.09 g/cm³. Its acoustic impedance is 5.4 MRayl.", "The three waves' speeds in km/s are 3.11, 2.01 and 1.28 along a; 1.99, 1.48 and 1.48 along c. Over all directions they range from 1.17 to 3.22.", "Debye temperature: 165 K, from a mean speed of 1.63 km/s, which is over the single crystal's directions and weights the slowest waves most.", "Cahill's model gives 0.36 W/(m K) at 300 K for the conductivity that its lattice would have as a glass, which is roughly the least that it could have.", "Slack's formula gives 0.69 W/(m K) at 300 K, for 6 atoms in the primitive cell and a Grüneisen parameter of 1.41, which is only guessed from Poisson's ratio, 0.23. No scattering of phonons was calculated.", "Its strongest bonds join up in one direction at most, so the forces between its chains, molecules, ions or lone atoms set most of its speeds. Vibrations, which are left out, would soften those forces. Cahill's model counts every atom, and so can be too high for a crystal of stiff molecules. r²SCAN has no long-range dispersion forces, so any speed that rests on contacts between neutral layers, chains or molecules is unsure."], "on_the_method": {"caveats": ["Its strongest bonds join up in one direction at most, so the forces between its chains, molecules, ions or lone atoms set most of its speeds. Vibrations, which are left out, would soften those forces. Cahill's model counts every atom, and so can be too high for a crystal of stiff molecules. r²SCAN has no long-range dispersion forces, so any speed that rests on contacts between neutral layers, chains or molecules is unsure."]}}, "run_times": {"this_calculation": ["r²SCAN relaxation in a fixed cell for the elastic constants, 4 runs (6 atoms, 135 k-points): from 5 s to 8 s (both of those: 5 steps) on 16 vCPUs, summing to 28 s.", "r²SCAN relaxation in a fixed cell for the elastic constants (6 atoms, 135 k-points, 1 step): 5 s on 4 vCPUs (Intel Xeon).", "Together these used 7.8 vCPU-minutes."]}}